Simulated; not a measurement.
{"material": "4H SiC(11-20) on Fdd2 PdF₄(100)", "family": "junctions of semiconductors and insulators", "design": {"substrate": "PdF4", "film": "SiC 4H", "fit": 1}, "method": "One abrupt interface between two stoichiometric slabs in vacuum, at 0 K, with the film strained to the substrate. Indices are on the axes of each space group's standard setting. Each crystal was relaxed beforehand in r²SCAN+rVV10 in VASP. The learned potential PET-MAD ranked its faces and endings, and with D3 chose the arrangement, and but for magnetic metals and some other magnets set the film's thinning and inner displacements and each slab's far face, which DFT holds as they are. r²SCAN+rVV10 in our DFT code (PAW, 480 eV, dipole correction) relaxed up to 6 Å on each side of the interface, and the same atoms of each slab alone, for up to three pairs of endings. The values are those of the pair with the highest work of separation less the cost of its two cuts, which is the potential's less what the bare slabs gain in DFT. That pair's bare substrate is then looked up in a table, made once beforehand, of the slabs that this library's calculations relaxed for the same cut of that face. The lowest in the same cell and on the same k-mesh is taken, unless one on another mesh, or in a smaller cell that tiles this one, is clearly lower. Any with more paired anions is passed over. The table's slab is run as it stands, in this cell and on this k-mesh, and here it's 0.29 J/m² lower than the search's own. So the work of separation, the substrate's bare levels and the dipole are that slab's. The bare film is the search's own, and may not be its lowest. The field that carries the joined cell's band edges to the interface is still fitted with the search's own slab. Band edges are those of the unstrained bulk crystals in HSE06, plus any spin–orbit shift, lined up by the atoms' potentials in each slab's middle, and followed to the interface along any field there. The spin–orbit shifts of PdF₄ are from r²SCAN in VASP.", "check_against_measurements": {"summary": "The valence offsets were compared with published measurements on 103 pairs, whatever face was measured, and the conduction offsets on 40, many of them derived from measured gaps. They were 0.91 and 0.93 eV off (root mean square). Half of the valence offsets were within 0.38 eV, but 19 missed by over 1 eV, and the worst by 3.9 eV. Sorted afterwards, those with a face that is said to be made neutral by a partly filled plane, or with a warning of a field, did no better than predicting no change, and those with a gap of over 6 eV were about 1.2 eV off. The work and the dipole are unchecked. About a fifth of the library was added after this comparison: most of its magnets, ordered alloys and semimetals, every crystal of over 24 atoms, and those with Pr, Nd or a noble gas.", "properties": {"valence offset": {"bar": "missed, with a mean error in a change of 0.92 eV, against a bar of 0.35 and 1.76 for predicting no change", "least_change_taken_as_resolved": "0.95 eV"}, "conduction offset": {"bar": "missed, with a mean error in a change of 0.70 eV, against a bar of 0.35 and 1.42 for predicting no change", "least_change_taken_as_resolved": "0.95 eV"}}}, "warnings": ["Nothing tests how far the two crystals would react in time, or whether this interface could be grown. Other faces, endings or oxygen contents can give very different values."], "caution": "Some of these results are doubtful; see the notes after them.", "substrate": {"formula": "PdF4", "space_group": "Fdd2", "lattice_lengths_A": [9.1, 9.437, 5.586], "face": "(100)", "cells_in_the_ending": 1, "outer_planes_before_relaxing": "F₂, Pd at 1.2 Å, F₄ at 2.4 Å (the cut goes through a plane of F₄, and leaves it partly filled, with F₂)", "on_the_relaxed_bare_face": "each element's outermost atom lies at a depth of 0.0 Å for F and 1.3 Å for Pd", "hse06_gap_eV": 2.95, "r2scan_rvv10_gap_without_spin_orbit_coupling_eV": 1.27, "spin_orbit_coupling_included": true, "bare_ionisation_energy_eV": 12.15, "bare_electron_affinity_eV": 9.21}, "film": {"formula": "SiC", "space_group": "P6_3mc (4H)", "lattice_lengths_A": [3.074, 3.074, 10.063], "face": "(11-20)", "cells_in_the_ending": 1, "outer_planes_before_relaxing": "Si₄C₄, Si₄C₄ at 1.5 Å", "on_the_relaxed_bare_face": "each element's outermost atom lies at a depth of 0.0 Å for C and 0.2 Å for Si", "note": "The lattice lengths are the unstrained crystal's, and the bare levels the strained film's.", "hse06_gap_eV": 3.14, "r2scan_rvv10_gap_without_spin_orbit_coupling_eV": 2.57, "spin_orbit_coupling_included": false, "bare_ionisation_energy_eV": 6.5, "bare_electron_affinity_eV": 3.36}, "fit": "1 cell of SiC(11-20) on 2 of PdF₄(100), with [1-100] along [01-1], in 52.7 Å² and 196 atoms; the film is strained by +3.1% and −4.6% in the plane and +0.1% along its normal", "values": {"valence_offset_eV": 0.61, "conduction_offset_eV": 0.81, "work_of_separation_J_per_m2": 4.49, "shortest_distance_across_A": 1.43, "interface_dipole_eV": -5.04, "alignment": "staggered (type II), with the lower conduction edge in PdF₄ and the higher valence edge in SiC"}, "standard_errors": {}, "definitions": {"valence_offset_eV": "The film's valence edge less the substrate's.", "conduction_offset_eV": "The film's conduction edge less the substrate's.", "work_of_separation_J_per_m2": "The energy to part the interface into two relaxed slabs, with the film still strained.", "shortest_distance_across_A": "The shortest distance between an atom of the substrate and one of the film.", "interface_dipole_eV": "How far joining raises the film's levels against the substrate's, from where a common vacuum level puts them."}, "search": ["the learned potential PET-MAD, with D3's dispersion, relaxed 32 placings, and has a work of separation of 5.06 J/m² for this one, against its own bare slabs", "PdF₄ ends, before relaxing and in one cell of its face, in F₂, Pd at 1.2 Å, F₄ at 2.4 Å (the cut goes through a plane of F₄, and leaves it partly filled, with F₂)", "SiC ends, before relaxing and in one cell of its face, in Si₄C₄, Si₄C₄ at 1.5 Å"], "other_endings": [], "bonding": "shortest distance across 1.43 Å (C–F, the film's atom first); contacts within 1.17 times their covalent radii and 0.7 Å of both atoms' shortest: C–F 1.9 per nm² at 1.43 Å, Si–F 7.6 per nm² at 1.59–1.62 Å, C–Pd 3.8 per nm² at 2.07–2.19 Å", "structure": {"cell_A": [[5.483, 0.0, 0.0], [-0.208, 9.614, 0.0], [0.0, 0.0, 56.0]], "symbols": "F F Pd F F F F Pd F F F F Pd F F F F Pd F F F F Pd F F F F Pd F F F F Pd F F F F Pd F F F F Pd F F F F Pd F F F F Pd F F F F Pd F F F F Pd F F F F Pd F F F F Pd F F F F Pd F F F F Pd F F F F Pd F F F F Pd F F F F Pd F F Si Si Si Si C C C C Si Si Si Si C C C C Si Si Si Si C C C C Si Si Si Si C C C C Si Si Si Si C C C C Si Si Si Si C C C C Si Si Si Si C C C C Si Si Si Si C C C C Si Si Si Si C C C C Si Si Si Si C C C C Si Si Si Si C C C C Si Si Si Si C C C C", "substrate_atoms": 100, "positions_from_the_learned_potential_A": [[3.43, 1.44, 7.45], [4.72, 3.71, 7.79], [4.27, 2.28, 8.85], [4.05, 0.61, 9.95], [2.72, 3.0, 9.53], [1.33, 0.6, 10.11], [5.39, 3.05, 10.3], [2.7, 0.01, 11.2], [1.34, 4.04, 12.31], [2.75, 1.61, 12.13], [0.02, 1.57, 12.46], [4.07, 4.04, 12.45], [5.44, 0.07, 13.52], [2.62, 3.17, 14.59], [4.08, 0.74, 14.59], [5.4, 3.14, 14.74], [1.3, 0.77, 14.74], [1.28, 2.48, 15.8], [2.76, 1.63, 16.86], [1.35, 3.99, 16.86], [4.09, 3.99, 17.01], [0.02, 1.63, 17.01], [4.02, 2.48, 18.07], [4.04, 0.77, 19.14], [2.66, 3.14, 19.14], [1.34, 0.74, 19.29], [5.36, 3.17, 19.29], [2.7, 0.07, 20.35], [1.34, 4.03, 21.41], [2.77, 1.59, 21.41], [0.03, 1.59, 21.56], [4.08, 4.03, 21.56], [5.44, 0.07, 22.62], [2.62, 3.17, 23.68], [4.08, 0.74, 23.69], [5.4, 3.14, 23.84], [1.3, 0.77, 23.84], [1.28, 2.48, 24.87], [2.78, 1.58, 25.85], [1.32, 3.97, 25.96], [4.02, 3.92, 26.09], [0.06, 1.62, 26.09], [4.01, 2.38, 27.11], [4.08, 0.59, 27.92], [2.59, 2.86, 28.2], [1.83, 1.94, 30.45], [5.2, 3.13, 28.48], [3.28, 9.44, 29.67], [4.4, 1.58, 30.38], [2.19, 4.3, 30.39], [0.58, 6.25, 7.45], [1.88, 8.52, 7.79], [1.43, 7.09, 8.85], [1.21, 5.42, 9.95], [-0.12, 7.81, 9.53], [3.96, 5.4, 10.11], [2.54, 7.85, 10.3], [5.34, 4.82, 11.2], [3.98, 8.85, 12.31], [-0.1, 6.42, 12.13], [2.66, 6.38, 12.46], [1.22, 8.84, 12.45], [2.6, 4.88, 13.52], [5.26, 7.98, 14.59], [1.23, 5.55, 14.59], [2.55, 7.95, 14.74], [3.94, 5.58, 14.74], [3.91, 7.28, 15.8], [-0.09, 6.44, 16.86], [3.99, 8.8, 16.86], [1.24, 8.8, 17.01], [2.66, 6.44, 17.01], [1.17, 7.28, 18.07], [1.2, 5.58, 19.14], [5.29, 7.95, 19.14], [3.97, 5.55, 19.29], [2.52, 7.98, 19.29], [5.34, 4.88, 20.35], [3.97, 8.84, 21.41], [-0.07, 6.39, 21.41], [2.67, 6.39, 21.56], [1.23, 8.84, 21.56], [2.6, 4.88, 22.62], [5.26, 7.98, 23.68], [1.23, 5.55, 23.69], [2.55, 7.95, 23.84], [3.94, 5.58, 23.84], [3.9, 7.3, 24.92], [-0.06, 6.52, 26.0], [3.99, 8.82, 25.94], [1.25, 8.9, 26.52], [2.59, 6.54, 26.18], [1.09, 7.26, 27.39], [0.96, 5.61, 28.42], [5.09, 7.82, 28.37], [3.82, 5.46, 28.0], [2.26, 7.86, 28.93], [4.56, 4.75, 29.55], [3.87, 6.52, 30.46], [0.31, 8.93, 30.44], [3.82, 4.74, 48.3], [4.13, 9.55, 48.31], [0.11, 7.14, 48.27], [2.45, 2.31, 48.27], [4.0, 6.46, 48.54], [4.06, 1.64, 48.55], [0.27, 8.85, 48.48], [2.22, 4.02, 48.47], [1.26, 4.62, 47.03], [1.2, 9.43, 47.02], [3.05, 7.03, 47.05], [5.0, 2.23, 47.05], [1.26, 6.45, 47.0], [1.32, 1.65, 46.99], [3.0, 8.87, 47.0], [4.96, 4.06, 47.01], [4.02, 4.63, 45.44], [3.93, 9.44, 45.44], [0.3, 7.04, 45.43], [2.26, 2.24, 45.43], [3.98, 6.47, 45.46], [4.09, 1.67, 45.46], [0.27, 8.88, 45.45], [2.21, 4.08, 45.45], [1.29, 4.63, 43.91], [1.17, 9.43, 43.91], [3.05, 7.04, 43.92], [5.0, 2.23, 43.92], [1.24, 6.47, 43.91], [1.34, 1.66, 43.91], [2.99, 8.88, 43.92], [4.96, 4.08, 43.92], [4.03, 4.63, 42.38], [3.91, 9.44, 42.38], [0.3, 7.04, 42.38], [2.26, 2.23, 42.38], [3.98, 6.47, 42.38], [4.09, 1.66, 42.38], [0.25, 8.88, 42.38], [2.23, 4.08, 42.38], [1.29, 4.63, 40.84], [1.17, 9.44, 40.84], [3.05, 7.04, 40.84], [5.0, 2.23, 40.84], [1.24, 6.47, 40.84], [1.34, 1.66, 40.84], [2.99, 8.88, 40.84], [4.97, 4.08, 40.84], [4.03, 4.63, 39.3], [3.91, 9.44, 39.3], [0.3, 7.04, 39.3], [2.26, 2.23, 39.3], [3.98, 6.47, 39.3], [4.09, 1.66, 39.3], [0.25, 8.88, 39.3], [2.23, 4.08, 39.3], [1.29, 4.63, 37.76], [1.17, 9.44, 37.76], [3.05, 7.04, 37.76], [5.0, 2.23, 37.76], [1.24, 6.47, 37.76], [1.34, 1.66, 37.76], [2.99, 8.88, 37.76], [4.97, 4.08, 37.76], [4.04, 4.63, 36.21], [3.9, 9.43, 36.22], [0.3, 7.04, 36.24], [2.26, 2.24, 36.23], [3.98, 6.47, 36.24], [4.08, 1.66, 36.23], [0.24, 8.88, 36.25], [2.23, 4.08, 36.23], [1.31, 4.63, 34.67], [1.15, 9.43, 34.71], [3.04, 7.03, 34.69], [5.01, 2.24, 34.69], [1.24, 6.47, 34.73], [1.34, 1.66, 34.7], [2.97, 8.89, 34.69], [4.98, 4.08, 34.67], [4.05, 4.64, 33.08], [3.89, 9.44, 33.12], [0.3, 7.04, 33.17], [2.28, 2.25, 33.17], [3.99, 6.48, 33.18], [4.08, 1.67, 33.16], [0.21, 8.88, 33.22], [2.25, 4.07, 33.15], [1.26, 4.72, 31.61], [1.17, 9.35, 31.7], [2.97, 7.06, 31.69], [5.05, 2.26, 31.7], [1.3, 6.47, 31.81], [1.29, 1.57, 31.72], [2.94, 8.87, 31.63], [5.03, 4.05, 31.58]], "relaxed_positions_A": [[3.43, 1.44, 7.45], [4.72, 3.71, 7.79], [4.27, 2.28, 8.85], [4.05, 0.61, 9.95], [2.72, 3.0, 9.53], [1.33, 0.6, 10.11], [5.39, 3.05, 10.3], [2.7, 0.01, 11.2], [1.34, 4.04, 12.31], [2.75, 1.61, 12.13], [0.02, 1.57, 12.46], [4.07, 4.04, 12.45], [5.44, 0.07, 13.52], [2.62, 3.17, 14.59], [4.08, 0.74, 14.59], [5.4, 3.14, 14.74], [1.3, 0.77, 14.74], [1.28, 2.48, 15.8], [2.76, 1.63, 16.86], [1.35, 3.99, 16.86], [4.09, 3.99, 17.01], [0.02, 1.63, 17.01], [4.02, 2.48, 18.07], [4.04, 0.77, 19.14], [2.66, 3.14, 19.14], [1.34, 0.74, 19.29], [5.36, 3.17, 19.29], [2.7, 0.07, 20.35], [1.34, 4.03, 21.41], [2.77, 1.59, 21.41], [0.03, 1.59, 21.56], [4.08, 4.03, 21.56], [5.44, 0.07, 22.62], [2.62, 3.17, 23.68], [4.08, 0.74, 23.69], [5.4, 3.14, 23.84], [1.3, 0.77, 23.84], [1.28, 2.47, 24.87], [2.78, 1.58, 25.85], [1.34, 3.97, 25.96], [4.06, 3.93, 26.08], [0.06, 1.61, 26.08], [4.01, 2.38, 27.09], [4.04, 0.59, 27.91], [2.61, 2.9, 28.19], [1.85, 1.97, 30.45], [5.21, 3.12, 28.46], [3.28, 9.44, 29.66], [4.41, 1.57, 30.35], [2.18, 4.33, 30.34], [0.58, 6.25, 7.45], [1.88, 8.52, 7.79], [1.43, 7.09, 8.85], [1.21, 5.42, 9.95], [-0.12, 7.81, 9.53], [3.96, 5.4, 10.11], [2.54, 7.85, 10.3], [5.34, 4.82, 11.2], [3.98, 8.85, 12.31], [-0.1, 6.42, 12.13], [2.66, 6.38, 12.46], [1.22, 8.84, 12.45], [2.6, 4.88, 13.52], [5.26, 7.98, 14.59], [1.23, 5.55, 14.59], [2.55, 7.95, 14.74], [3.94, 5.58, 14.74], [3.91, 7.28, 15.8], [-0.09, 6.44, 16.86], [3.99, 8.8, 16.86], [1.24, 8.8, 17.01], [2.66, 6.44, 17.01], [1.17, 7.28, 18.07], [1.2, 5.58, 19.14], [5.29, 7.95, 19.14], [3.97, 5.55, 19.29], [2.52, 7.98, 19.29], [5.34, 4.88, 20.35], [3.97, 8.84, 21.41], [-0.07, 6.39, 21.41], [2.67, 6.39, 21.56], [1.23, 8.84, 21.56], [2.6, 4.88, 22.62], [5.26, 7.98, 23.68], [1.23, 5.55, 23.69], [2.55, 7.95, 23.84], [3.94, 5.58, 23.84], [3.9, 7.29, 24.92], [-0.06, 6.5, 25.99], [4.0, 8.81, 25.94], [1.28, 8.87, 26.46], [2.59, 6.53, 26.17], [1.09, 7.26, 27.37], [0.92, 5.64, 28.46], [5.11, 7.88, 28.34], [3.77, 5.49, 28.0], [2.27, 7.86, 28.87], [4.54, 4.75, 29.53], [3.88, 6.55, 30.43], [0.34, 8.81, 30.48], [3.83, 4.75, 48.31], [4.14, 9.55, 48.32], [0.12, 7.15, 48.28], [2.46, 2.32, 48.28], [4.01, 6.46, 48.55], [4.07, 1.65, 48.56], [0.28, 8.86, 48.49], [2.23, 4.03, 48.48], [1.28, 4.63, 47.04], [1.21, 9.44, 47.03], [3.06, 7.04, 47.06], [5.01, 2.23, 47.06], [1.27, 6.46, 47.01], [1.33, 1.65, 47.0], [3.01, 8.87, 47.01], [4.97, 4.07, 47.02], [4.03, 4.64, 45.45], [3.94, 9.44, 45.45], [0.32, 7.05, 45.44], [2.27, 2.24, 45.44], [3.99, 6.48, 45.47], [4.1, 1.67, 45.47], [0.28, 8.89, 45.46], [2.22, 4.09, 45.46], [1.3, 4.63, 43.92], [1.18, 9.44, 43.92], [3.06, 7.04, 43.93], [5.01, 2.24, 43.93], [1.25, 6.47, 43.92], [1.35, 1.67, 43.92], [3.0, 8.89, 43.93], [4.98, 4.08, 43.93], [4.05, 4.64, 42.39], [3.92, 9.44, 42.39], [0.32, 7.04, 42.39], [2.28, 2.24, 42.39], [3.99, 6.48, 42.39], [4.1, 1.67, 42.39], [0.26, 8.89, 42.39], [2.24, 4.09, 42.39], [1.3, 4.64, 40.85], [1.18, 9.44, 40.85], [3.06, 7.04, 40.85], [5.02, 2.24, 40.85], [1.25, 6.48, 40.85], [1.36, 1.67, 40.85], [3.0, 8.89, 40.85], [4.98, 4.09, 40.85], [4.05, 4.64, 39.31], [3.92, 9.44, 39.31], [0.32, 7.04, 39.31], [2.28, 2.24, 39.31], [3.99, 6.48, 39.31], [4.1, 1.67, 39.31], [0.26, 8.89, 39.31], [2.24, 4.09, 39.31], [1.3, 4.64, 37.77], [1.18, 9.44, 37.77], [3.06, 7.04, 37.77], [5.02, 2.24, 37.77], [1.25, 6.48, 37.77], [1.36, 1.67, 37.77], [3.0, 8.89, 37.77], [4.98, 4.09, 37.77], [4.05, 4.64, 36.22], [3.92, 9.45, 36.23], [0.31, 7.05, 36.25], [2.27, 2.24, 36.24], [3.99, 6.48, 36.24], [4.1, 1.67, 36.23], [0.25, 8.89, 36.25], [2.24, 4.08, 36.23], [1.31, 4.63, 34.68], [1.17, 9.44, 34.72], [3.06, 7.04, 34.71], [5.01, 2.24, 34.69], [1.26, 6.47, 34.74], [1.35, 1.67, 34.71], [2.99, 8.89, 34.69], [4.98, 4.08, 34.66], [4.06, 4.63, 33.07], [3.9, 9.44, 33.12], [0.3, 7.05, 33.22], [2.28, 2.24, 33.17], [4.01, 6.47, 33.18], [4.08, 1.67, 33.16], [0.23, 8.88, 33.22], [2.25, 4.08, 33.13], [1.25, 4.65, 31.59], [1.17, 9.35, 31.71], [3.03, 7.07, 31.7], [5.04, 2.25, 31.68], [1.36, 6.41, 31.88], [1.29, 1.57, 31.71], [2.94, 8.87, 31.62], [5.03, 4.04, 31.54]], "largest_force_eV_per_A": 0.051}, "notes_on_the_results": {"warnings": ["Alone, the slab of PdF₄ has states deep in its gap, as a face that isn't fully reconstructed does. Its bare levels, the dipole and the work may therefore be far from a real surface's, and so may the line-up where the crystals hardly bond.", "The joined cell has next to no gap in r²SCAN, so the offsets depend on how the states there are filled.", "The joined cell has rearranged, moving an atom of F in PdF₄ by 2.5 Å, and another search could end elsewhere.", "The crystals have begun to react or mix, and the values include that. These atoms have lost at least half of their shortest bonds to their own crystal, and are bonded to the other: 1 F of PdF₄ (from Pd to C) and 1 F of PdF₄ (from Pd to Si).", "Alone, the slab of PdF₄ has rearranged, moving an atom of F by 2.0 Å. Its bare levels are that slab's, and the work is measured against it.", "The calculated cell of PdF₄ differs in shape from its measured one by over 5%, so the fit and the strains may not be the real crystal's.", "The method joins the film to the table's slab again only where under 0.5 J/m² of work is left, so this joined cell is the search's own, and may not be the lowest. A lower one would have a higher work, and could have another line-up and dipole.", "The comparison with measurements had each search's own bare slabs and joined cell, so it doesn't test a work that is found this way."]}, "run_times": ["structure search with the learned potential PET-MAD and D3 (196 atoms): 1,029 s on 16 vCPUs (AMD EPYC).", "r²SCAN+rVV10 potentials and edges of a bulk crystal in our DFT code, 2 runs (8 to 10 atoms): 9 s each on 16 vCPUs (AMD EPYC).", "HSE06 band edges of a bulk crystal in our DFT code, 2 runs (8 to 10 atoms): 6 to 19 s each on 16 vCPUs (AMD EPYC, Intel Xeon).", "r²SCAN+rVV10 relaxation of a slab in our DFT code, 3 runs (96 to 196 atoms): 82 to 782 s each on 16 vCPUs (Intel Xeon).", "r²SCAN+rVV10 single point of a slab in our DFT code, 3 runs (96 to 196 atoms): 36 to 188 s each on 16 vCPUs (AMD EPYC, Intel Xeon).", "r²SCAN+rVV10 single point of the table's slab in our DFT code (100 atoms): 40 s on 16 vCPUs (AMD EPYC).", "HSE06 band edges of PdF₄, at listed points and over the zone, in our DFT code (10 atoms): 19 s on 16 vCPUs (Intel Xeon).", "HSE06 band edges of SiC, at listed points and over the zone, in our DFT code (8 atoms): 7 s on 16 vCPUs (AMD EPYC)."]}